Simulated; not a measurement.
{"formula": "CsLiCl2", "space_group": "C2/c", "property": "lattice thermal conductivity", "of": {"temperature_K": 600}, "method": {"name": "the phonons' Boltzmann equation with three-phonon, four-phonon and isotope scattering, and wave-like tunnelling between branches, on forces from r²SCAN+rVV10", "program": "The DFT code, phono3py 4.13 and FourPhonon 1.3, with our own scripts for the force constants", "known_error": "In our tests near 300 K, some in PBEsol, crystals that were too anharmonic for this method or had imaginary modes came out at 0.3 to 4 times the measured value."}, "notes": ["The crystal is taken as perfectly ordered, and any mixing of its elements on one kind of site, as in a solid solution, would usually lower the conductivity, and greatly if their masses differ widely.", "An element's sites are numbered in the order in which the structure lists them.", "Wavevectors q are in the reciprocal axes of the conventional cell. After ≡ comes the shortest equivalent one.", "The remaining notes are on the crystal's structure and ground state.", "The gap of a halide in r²SCAN+rVV10 is typically 25 to 35% too narrow, by our tests."], "caution": "Some of these results are doubtful; see the notes after them.", "values": {"conductivity_W_per_m_K": null}, "structure": {"cell": {"a": 7.164, "b": 13.422, "c": 9.691, "beta": 97.26}, "sites": [["Cs", "8f", 0.2216, 0.0983, 0.4364], ["Li", "8f", 0.2409, 0.1974, 0.8665], ["Cl", "4e", 0, 0.3168, 0.25], ["Cl", "4e", 0, 0.8969, 0.25], ["Cl", "8f", 0.2004, 0.3677, 0.9081]], "relaxed_in": "r²SCAN+rVV10", "starting_structure": "a calculated one from the Materials Project"}, "ground_state": {"method": "r²SCAN+rVV10", "program": "dft", "energy_above_hull_meV_per_atom": 2, "magnetic_order": "none"}, "notes_on_the_results": {"notes": ["The conductivity isn't settled, since in displacements as large as thermal motion's at 600 K the cubic forces are 41.9% of the harmonic ones, and we trust force constants of the lattice at rest only up to 30%. The fitted force constants give no imaginary phonon.", "Its phonons' widths are on average 18.8% of their frequencies, counting none as over 100%, where we trust this perturbation theory only up to 8%. Without four-phonon scattering, whose calculated rates are unsure once they are so high, the mean width would be 10.9%. The solution itself came to 0.34 W/(m K), as a mean over directions. That and the figures below may be far off, and count as no values. In our tests, crystals that were too anharmonic mostly came out at 0.4 to 0.9 times their measured conductivities, but CuI at 4 times. The force constants were fitted to the forces in 86 randomly displaced supercells, with Born charges found by perturbation theory with r²SCAN.", "By direction, the solution came to 0.34 W/(m K) along a, 0.29 along b and 0.39 along c, and its principal values are 0.29, 0.32 and 0.40. The lowest lies along b.", "The heat capacity is 1.40 MJ/(m³ K). In displacements as large as classical thermal motion's, the cubic forces are 42% of the harmonic ones. The strongest bonds set that figure, which says little of a loosely held atom. Over all the modes, most of which carry little heat, the phonons' widths are on average 18.8% of their frequencies, and would be 10.9% without four-phonon scattering. Four-phonon collisions make 25% of the scattering of those that carry the heat.", "Half of the heat is carried by phonons below 27 cm⁻¹, and nine tenths below 146, in a spectrum that reaches 438 and whose widest gap runs from 209 to 318. Half is carried by free paths of over 3.9 nm, in modes that hold 0.81% of the heat capacity. Half is carried by phonons that are faster than 1.5 km/s, and half by those that live longer than 2.2 ps. These medians follow whichever modes still carry the heat, so more scattering can raise them.", "By frequency, in steps of 20 cm⁻¹ from zero, the shares of the heat are 33, 38, 7, 2, 2, 3, 4, 3, 3 and 2%, with 4% above 200. By branch, counted from the lowest at each wavevector, the first 6 carry 31, 19, 20, 2, 1 and 1%, and the other 42 together 26%.", "These are the 8 modes with the largest shares of the heat on this mesh of 450 wavevectors, each with its number of equivalent wavevectors, its frequency, speed and lifetime, and their joint share: branch 3 at q = (0, 1/5, 0), ×2, 14 cm⁻¹, 2.8 km/s, 11 ps, 3.5%; branch 1 at q = (1/9, 1/5, 0), ×4, 11 cm⁻¹, 1.6 km/s, 12 ps, 2.2%; branch 3 at q = (1/9, 1/5, 0), ×4, 20 cm⁻¹, 2.7 km/s, 3.9 ps, 2.1%; branch 3 at q = (0, 0, 1/5), ×2, 24 cm⁻¹, 3.4 km/s, 3.1 ps, 2.1%; branch 1 at q = (0, 1/5, 0), ×2, 5 cm⁻¹, 1.1 km/s, 45 ps, 2.0%; branch 3 at q = (1/9, 0, 0), ×2, 17 cm⁻¹, 3.2 km/s, 4.6 ps, 2.0%; branch 3 at q = (0, 1/5, 1/5), ×4, 27 cm⁻¹, 3.0 km/s, 2.2 ps, 1.8%; branch 1 at q = (1/9, 0, 0), ×2, 6 cm⁻¹, 1.4 km/s, 22 ps, 1.8%. The modes nearest Γ also stand for the longer waves that the mesh misses, so their shares, and those of the lowest frequencies, depend on the mesh. The four-phonon rates are sampled at random, so the lifetime and share of a mode that is scattered mostly that way can be far off.", "It would be 17% higher without four-phonon scattering, the same with one isotope of each element, and the same by relaxation times, which treat every collision as resisting the flow. Tunnelling between modes gives 55% of it, or 0.18 W/(m K), which is left out of the shares of the heat above. Our own correction for the longest sound waves, which phono3py's mesh samples poorly, gives 6% of the conductivity. In grains of 100 nm, whose walls scatter every phonon, it is 0.33 W/(m K), or 97% as much. That includes 0.18 W/(m K) of tunnelling, which was calculated again with the walls' scattering added to the modes' widths. Of the heat in those grains, tunnelling aside, half is carried below 27 cm⁻¹ and nine tenths below 150, and the lowest three branches carry 68%. With tunnelling, the conductivity within such a grain is 0.33 W/(m K) along a, 0.28 along b and 0.38 along c. Tunnelling isn't calculated again for the mean values without four-phonon scattering and with one isotope of each element, but is held at 0.18 W/(m K).", "By the fitted force constants, the lowest optical mode at Γ is 41 cm⁻¹, moving the atoms mostly along b, with 90% of its kinetic energy on Cs; and the lowest mode of the waves that double the cell, at the zone-boundary point q = (1, 0, 0) ≡ (0, 1, 0), is 20 cm⁻¹, with 66% of its kinetic energy on Cs and 31% on Cl (15% on Cl3). Under 40 cm⁻¹ the fit can be off by tens of cm⁻¹, and can hide a weak instability. A mode can be low because its atoms are heavy, so these shares needn't show which atom is held most loosely.", "At 600 K its phonons are strongly damped. Heat then also shifts their frequencies, which is left out, and can change the value by a third or more.", "A separate calculation of its harmonic spectrum, by frozen waves, found no imaginary mode at its own wavevectors."]}, "run_times": {"this_property": ["Drawing of randomly displaced supercells: 1 s on 4 vCPUs (Intel Xeon).", "r²SCAN+rVV10 single point, 78 runs: from 6 s (80 atoms, 1 k-point) to 17 s (80 atoms, 4 k-points) on 16 vCPUs, summing to 12 min.", "r²SCAN+rVV10 single point, 12 runs: from 10 s to 16 s (both of those: 48 atoms, 2 k-points) on 4 vCPUs (AMD EPYC), summing to 2.8 min.", "r²SCAN DFPT permittivity and Born charges with their ground state (16 atoms, 24 k-points, further k-points of its own for the field's response): 13 s on 16 vCPUs (AMD EPYC).", "phono3py and FourPhonon, phonon Boltzmann transport with three-phonon scattering and randomly sampled four-phonon processes, after a fit of force constants to given forces (16 atoms, 450 three-phonon q-points): 7.8 min on 16 vCPUs (AMD EPYC).", "Together these used 5.6 vCPU-hours."]}}